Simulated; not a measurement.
{"what": "The least recoil energy that knocks WF off a surface, as in sputtering and in the ion step of plasma atomic layer etching", "surface": "bare W(110), then modified (added F: 9 in the cell, or 10.6 per nm²)", "kick": "It's given to the group WF, led by its W, with ligands that it shared with its neighbours, along the outward normal. All its atoms get the same velocity, whereas a real collision usually hits one. Of a recoil of the W alone, only 91% would be the motion of the group as a whole, so its threshold could be quite different.", "series": "Other records change the material, its ending, the modifier, its coverage, the kicked atoms or the angle.", "method": "Born–Oppenheimer molecular dynamics in plane-wave PAW DFT, with r²SCAN in VASP, a cutoff of 400 eV and no dipole correction. It has a shifted 2×2 mesh, Gaussian smearing of 0.2 eV, whose free energy it follows, and the PAW files F and W.", "search": "The kicked atoms are given one common velocity, and the rest start still, at 0 K. Velocity Verlet moves them on VASP's forces, with no thermostat and a time step that keeps each move under about 0.1 Å. As bonds stretch, the electrons are solved again from spin-polarised starts, and a lower state is taken. A trial near the threshold then goes back to about where that state became the lower. The energy that it still gains is added to the outward motion of the kicked atoms and their ligands. A trial ends once the leading atom has turned back, or has come clear, with whatever it carries, by 2.5 Å more than the covalent radii's sum and at least 4 Å, or by 0.8 Å less once it's over the whole slab and pulled by under 0.2 eV/Å. One that does neither in 1.6 ps or 700 steps, or that nears the slab's next image, counts as not leaving. One that is clear counts as leaving if it has energy to spare. That is its kinetic energy along the normal, less the binding that remains and the numerical drift of the total energy, of which a hot molecule, or one with atoms that weren't kicked, is charged only its rise's share. The binding comes from the slab and the fragment calculated apart, each neutral and as it stands. Kicks are tried until one that takes it off and one that doesn't lie within 6%. That assumes that a stronger kick never does less, which can fail where the atom runs into others or can take them with it. Where that seemed likely, a weaker kick was tried too.", "limits": "This is one site and one direction, and counts only the first flight. What leaves is taken to be neutral, and the electrons stay in their lowest state that was found. Their total spin is free to change, which a real flight may be too quick for, and would then cost more. There are no vibrations, which would spread the threshold, and no spin–orbit coupling, which would lower it for a heavy open-shell atom. It isn't the ion energy at which sputtering begins, since an ion passes on only part of its energy, and that has to be turned outwards.", "check_against_measurements": "Three thresholds in r²SCAN were checked against electron-beam damage. A threshold's largest part is the energy to free an atom, which was checked by 24 elements' cohesive energies, without zero-point or spin–orbit terms. In r²SCAN those are a mean of 0.36 eV (6%) off, and the differences between elements 0.51 eV (25%), of which 94% have the right sign. The three thresholds meet the marks that were set beforehand, but those differences miss theirs, of 20%, so a comparison between elemental solids is rough. W's own cohesive energy is 8.06 eV, 9.4% under the measured one (Kittel, 2005). Its bonds to other elements weren't checked.", "slab": "W₆₀F₉, over 85 Å². The slab was cut from the bulk crystal, with 5 atomic layers. The lowest 2 are held at the bulk's places. The modified layer is the lowest, in r²SCAN+rVV10 in our DFT code, of those that learned potentials proposed after 10,951 trial structures. A plasma leaves a layer that is less ordered, and often thicker. Its lattice is r²SCAN+rVV10's, from our DFT code. Its free atoms were relaxed in r²SCAN in VASP, to a largest force of 0.03 eV/Å.", "threshold_in_r²SCAN": {"eV": 10.4, "between_eV": [10.07, 10.63], "found": "as the middle of those two kicks, to within 2.7%", "the_W_leaves_just_above_it_as": "WF", "ratio_to_the_frozen_removal_energy": 1.05}, "the_kicked_atoms": {"about": "In r²SCAN, before the kick. Bonds are judged by distance, up to 1.25 times the covalent radii's sum, but none is counted between a compound's cations, and only one for an H on a non-metal. Bader's charges scatter by about 0.1 e between like atoms.", "kicked_mass_Da": 202.8, "depth_of_the_W_under_the_highest_atom_Å": 1.84, "bonds_to_the_rest_Å": {"W–W": [2.53, 2.6, 2.61, 2.62, 2.87, 2.96, 3.01, 3.09, 3.12, 3.25], "F–W": [2.12]}, "bonds_within_the_group_Å": {"W–F": [2.12]}, "in_the_way": "Going straight, a kicked W would pass 2.57 Å from F 60. They're 3.16 Å apart at rest, and their covalent radii sum to 2.19.", "Bader_charges_e": {"the_kicked_W": 0.28, "the_whole_group": -0.4, "mean_of_the_atoms_that_hold_it": {"W": 0.3}}}, "frozen_removal_energy": {"about": "The energy to take the kicked atoms far away with every atom frozen, theirs and the slab's, as single points on the r²SCAN structure. The slab and the free atoms are each neutral, and each the lowest that a few starting spins led to. The other methods start from r²SCAN's electronic states, and only rVV10 has long-range dispersion. Nothing relaxes, so it's more than a desorption energy.", "eV": {"r²SCAN": 9.82, "r²SCAN+rVV10": 10.33, "PBEsol": 10.98, "RPBE": 8.58}, "the_methods": "agree that it costs energy", "spread_eV": 2.4, "spread_%_of_r²SCAN's": 24.5, "moments_in_r²SCAN_μB": {"free WF": 5, "the slab that is left": 0.04}}, "trials_in_r²SCAN": [{"kick_eV": 8.105, "outcome": "the W turned back", "after_fs": 192, "steps_calculated": 67, "highest_rise_of_the_group's_centre_Å": 2.21, "gained_by_changes_of_spin_state_eV": 0.03, "drift_of_the_total_energy_%_of_the_kick": 0.1}, {"kick_eV": 10.07, "outcome": "the W turned back", "after_fs": 275, "steps_calculated": 91, "highest_rise_of_the_group's_centre_Å": 2.92, "gained_by_changes_of_spin_state_eV": 0.02, "drift_of_the_total_energy_%_of_the_kick": 1.4}, {"kick_eV": 10.63, "outcome": "WF leaves", "after_fs": 594, "steps_calculated": 189, "highest_rise_of_the_group's_centre_Å": 5.28, "kinetic_energy_along_the_normal_eV": 0.2, "binding_that_remains_eV": 0.08, "spare_eV": 0.1, "gained_by_changes_of_spin_state_eV": 0.02, "drift_of_the_total_energy_%_of_the_kick": 0.5}, {"kick_eV": 11.23, "outcome": "WF leaves", "after_fs": 411, "steps_calculated": 134, "highest_rise_of_the_group's_centre_Å": 4.98, "kinetic_energy_along_the_normal_eV": 0.39, "binding_that_remains_eV": 0.12, "spare_eV": 0.29, "gained_by_changes_of_spin_state_eV": 0.02, "drift_of_the_total_energy_%_of_the_kick": -0.6}, {"kick_eV": 12.52, "outcome": "WF leaves", "after_fs": 241, "steps_calculated": 87, "highest_rise_of_the_group's_centre_Å": 4.76, "kinetic_energy_along_the_normal_eV": 1.92, "binding_that_remains_eV": 0.12, "spare_eV": 1.77, "drift_of_the_total_energy_%_of_the_kick": 0.3}, {"kick_eV": 14.05, "outcome": "WF leaves", "after_fs": 231, "steps_calculated": 89, "highest_rise_of_the_group's_centre_Å": 5.09, "kinetic_energy_along_the_normal_eV": 2.4, "binding_that_remains_eV": 0.14, "spare_eV": 2.31, "drift_of_the_total_energy_%_of_the_kick": -0.6}], "the_slowest_flight_that_left": {"about": "In r²SCAN, after the kick of 10.63 eV. The rise, the kinetic energy and the pull are along the normal, for the centre of mass of the kicked atoms with any ligands that hung on them, less any that have broken away. Their moment is that within the PAW spheres, which hold only part of it.", "columns": ["fs", "rise_Å", "kinetic_energy_eV", "the_cell's_potential_energy_eV", "pull_back_eV_per_Å", "moment_μB"], "rows": [[16.76, 0.52, 9.16, 1.41, 4.01, 0.0], [35.3, 1.03, 7.23, 3.13, 3.53, 0.0], [55.71, 1.53, 5.43, 4.59, 3.9, 0.0], [80.97, 2.05, 3.4, 6.08, 3.51, 2.47], [111.11, 2.52, 1.97, 7.43, 2.44, 3.09], [155.47, 3.03, 0.93, 8.64, 1.7, 3.47], [220.86, 3.51, 0.34, 9.18, 0.78, 3.76], [328.73, 4.0, 0.2, 8.95, -0.44, 3.88], [430.07, 4.51, 0.28, 8.97, 0.02, 3.9], [531.41, 5.0, 0.22, 9.17, 0.11, 3.86]], "hardest_pull_eV_per_Å": 4.18, "at_a_rise_of_Å": 1.79, "as_WF_comes_clear": {"angle_from_the_normal_deg": 30, "kinetic_energy_of_its_sideways_motion_eV": 0.07, "kinetic_energy_of_its_rotation_and_vibration_eV": 0.1, "kinetic_energy_of_the_slab_eV": 1.31, "largest_move_of_an_atom_of_the_slab_Å": 2.23}}, "tests_of_the_method": {"The frozen removal energy in r²SCAN on a shifted 4×4 mesh": {"eV": 9.89, "difference_eV": 0.07, "difference_%": 0.7}}, "structure": {"about": "In Å, with atoms counted from 0.", "cell": [[10.485, 0.0, 0.0], [-3.813, 8.088, 0.0], [0.0, 0.0, 24.6]], "symbols": ["W", "W", "W", "W", "W", "W", "W", "W", "W", "W", "W", "W", "W", "W", "W", "W", "W", "W", "W", "W", "W", "W", "W", "W", "W", "W", "W", "W", "W", "W", "W", "W", "W", "W", "W", "W", "W", "W", "W", "W", "W", "W", "W", "W", "W", "W", "W", "W", "W", "W", "W", "W", "W", "W", "W", "W", "W", "W", "W", "W", "F", "F", "F", "F", "F", "F", "F", "F", "F"], "positions": [[-0.477, 4.718, 2.0], [0.0, 7.414, 2.0], [1.43, 0.674, 2.0], [1.906, 3.37, 2.0], [2.383, 6.066, 2.0], [4.289, 2.022, 2.0], [4.766, 4.718, 2.0], [5.242, 7.414, 2.0], [6.672, 0.674, 2.0], [7.149, 3.37, 2.0], [-2.86, 6.066, 2.0], [-0.953, 2.022, 2.0], [0.953, 5.392, 4.235], [5.242, 0.0, 4.235], [2.86, 1.348, 4.235], [3.336, 4.044, 4.235], [3.813, 6.74, 4.235], [5.719, 2.696, 4.235], [6.196, 5.392, 4.235], [0.0, 0.0, 4.235], [8.102, 1.348, 4.235], [-1.906, 4.044, 4.235], [-1.43, 6.74, 4.235], [0.477, 2.696, 4.235], [2.379, 6.066, 6.485], [6.676, 0.674, 6.485], [4.291, 2.017, 6.467], [4.765, 4.723, 6.467], [5.244, 7.409, 6.467], [7.145, 3.37, 6.485], [-2.855, 6.066, 6.485], [1.426, 0.674, 6.485], [-0.954, 2.027, 6.467], [-0.475, 4.713, 6.467], [-0.001, 7.419, 6.467], [1.911, 3.37, 6.485], [3.844, 6.73, 8.726], [8.107, 1.313, 8.706], [5.715, 2.731, 8.705], [6.165, 5.401, 8.726], [-0.004, 0.035, 8.705], [-1.875, 4.034, 8.726], [-1.425, 6.705, 8.706], [2.891, 1.338, 8.726], [0.446, 2.705, 8.726], [0.949, 5.427, 8.705], [5.211, 0.009, 8.726], [3.341, 4.009, 8.706], [5.377, 7.368, 11.023], [-1.084, 2.064, 11.022], [7.202, 3.297, 10.785], [-2.913, 6.141, 10.784], [1.483, 0.601, 10.785], [-0.342, 4.672, 11.023], [-0.131, 7.456, 11.022], [4.423, 1.976, 11.023], [1.853, 3.445, 10.784], [2.436, 5.993, 10.785], [6.619, 0.749, 10.784], [4.635, 4.76, 11.022], [-0.711, 3.366, 12.623], [2.633, 7.414, 12.345], [4.527, 3.369, 12.586], [7.4, 4.718, 12.345], [4.054, 0.671, 12.623], [1.681, 2.022, 12.345], [-1.192, 0.673, 12.586], [5.008, 6.062, 12.623], [-0.239, 6.065, 12.586]], "held_atoms": [0, 1, 2, 3, 4, 5, 6, 7, 8, 9, 10, 11, 12, 13, 14, 15, 16, 17, 18, 19, 20, 21, 22, 23], "kicked_atoms": [50, 63], "direction_of_the_kick": [0, 0, 1], "moves_of_over_0.2_Å_by_the_end_of_the_trial_at_10.63_eV": {"W 48": [-0.11, 0.01, -0.29], "W 49": [0.15, -0.18, -0.27], "W 50": [0.87, 1.3, 5.46], "W 53": [-0.22, 0.02, -0.14], "W 54": [0.15, -0.16, -0.41], "W 55": [-0.08, -0.04, -0.2], "F 60": [-0.13, -0.23, -0.27], "F 62": [0.62, -0.18, -0.27], "F 63": [-0.57, -1.47, 3.5], "F 64": [0.09, -0.12, -0.22], "F 65": [0.48, 0.0, -0.03], "F 66": [-0.92, -0.06, -0.38], "F 67": [0.72, -0.18, -0.29], "F 68": [-2.02, -0.92, -0.2]}}, "run_times": ["r²SCAN relaxation in VASP (69 atoms): 1,065 s on 32 vCPUs (AMD EPYC).", "single point in VASP (r²SCAN), 8 runs (67 to 69 atoms): 306 to 1,065 s each on 32 vCPUs (AMD EPYC, Intel Xeon).", "single points of a free atom or molecule in VASP, in several spin states (r²SCAN), 5 runs (2 atoms): 172 to 238 s each on 16 vCPUs (AMD EPYC, Intel Xeon).", "a leg of a r²SCAN trajectory in VASP, 24 runs (69 atoms): 988 to 9,798 s each on 32 vCPUs (AMD EPYC, Intel Xeon).", "single points in VASP (r²SCAN, r²SCAN+rVV10, PBEsol, RPBE), 2 runs (67 to 69 atoms): 349 to 358 s each on 32 vCPUs (AMD EPYC, Intel Xeon).", "single points of a free atom or molecule in VASP, in several spin states (r²SCAN, r²SCAN+rVV10, PBEsol, RPBE) (2 atoms): 324 s on 16 vCPUs (AMD EPYC).", "r²SCAN single point in VASP, with Bader's charges by critic2 (69 atoms): 443 s on 32 vCPUs (AMD EPYC)."]}